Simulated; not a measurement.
{"material": "RhIn on F-terminated diamond(001)", "family": "contacts to diamond", "design": {"semiconductor": "diamond", "face": "(001)", "contact": "RhIn", "termination": "F"}, "name": "RhIn on F-terminated diamond(001)", "semiconductor": "diamond", "semiconductor_face": "(001)", "contact": "RhIn", "contact_structure": "relaxed from COD 1539275", "contact_space_group": "Pm-3m", "spin": "none, so any magnetic order is left out", "terminating_element": "F", "segregated_element": null, "method": "Periodic cells of alternating semiconductor and contact, each with two interfaces and its own orientation of the contact, which takes the strain. The learned potential PET-MAD chose each cell's endings and arrangement. Our DFT code then relaxed all but the semiconductor's middle in r²SCAN (PAW, 480 eV). A barrier joins r²SCAN's Fermi level to the bulk's HSE06 band edges through the electrostatic potential in that middle, with spin–orbit coupling in the valence edge. It and the interface energy are means of the cell's two interfaces. The interface energy is against the bulk semiconductor and the strained contact, whose strain energy is the learned potential's, at the chemical potentials given, which are in the middle of any range that is left free, and against the pure element for any added atoms. That with no reservoir has each cell at the potentials that favour it least, of those that the two crystals allow. A relaxation has settled once its forces are under 0.12 eV/Å and the next step promises under 0.03 eV, or once they are under 0.35 eV/Å and two steps have gained under 0.03 eV.", "check_against_measurements": {"summary": "This method failed its comparison with measurements on such contacts. Against published hole barriers of 38 contacts on bare or terminated diamond, it was 0.62 eV off (root mean square), and 0.31 eV too high on average. The difference between two contacts or terminations was 0.66 eV off, which ties with the 0.67 eV of predicting none. Compounds and interface energies are unchecked. That comparison came before terminated faces were made to keep their order, and a rerun of most of those cases was no better. The calculated gap is 5.30 eV, against a measured 5.47 (as quoted by Baumann and Nemanich, Journal of Applied Physics 83, 2072, 1998). So these values are this method's, and aren't known to be a real contact's.", "properties": {}}, "notes": ["with one cell, the barrier is that of the arrangement found, and another search could give a different one", "the interface energy includes the added atoms' binding, against their own gas or crystal, so it can be negative", "every interface is clean and at 0 K; the search lets the outer 3 to 4 Å of each crystal mix, which for a reactive metal can take up most or all of the contact, as that may be only 11 Å thick", "the search is short and can miss the lowest arrangement, and the barriers have no image lowering or band bending", "the k-mesh is shifted to leave out the zone's centre, so states at a band's very edge aren't sampled; a negative barrier means that the Fermi level lies in the band, and its size is rough", "VASP supplied the band edges' small steps from the k-mesh to the true extrema, and the spin–orbit shift", "each face has one terminating atom for each of its outer atoms, and the search favoured arrangements that keep that layer on it under the contact"], "electron_barrier_eV": 1.13, "hole_barrier_eV": 4.16, "hse06_band_gap_eV": 5.3, "interface_energy_J_per_m2": -2.94, "interface_energy_with_no_reservoir_J_per_m2": -2.53, "values_are": "means over the cells", "cells_without_a_result": 0, "barrier_standard_error_eV": 0.23, "barrier_standard_error_is": "from the 0.23 eV by which such a contact's cells usually scatter", "chemical_potentials_against_the_elements_eV": {"C": 0.0, "Rh": -0.52, "In": -0.52}, "cells": [{"contact_face": "(100)", "contact_strains_percent": [-0.6, -0.6], "area_angstrom2": 50.7, "formula": "C176F16In25Rh20", "electron_barrier_eV": 1.13, "hole_barrier_eV": 4.16, "interface_energy_J_per_m2": -2.94, "k_mesh": [4, 4, 1], "largest_force_eV_per_angstrom": 0.235, "relaxation_settled": true, "thickest_mixed_layer_angstrom": 0.0, "contact_atoms": 45, "contact_atoms_over_3.6_angstrom_from_the_semiconductors": 45, "structure_from_the_learned_potential": {"lattice_angstrom": [[5.035, 5.035, 0.0], [-5.035, 5.035, 0.0], [-1.379, -1.124, 39.257]], "species": ["In", "In", "In", "In", "In", "Rh", "Rh", "Rh", "Rh", "Rh", "In", "In", "In", "In", "In", "F", "F", "F", "F", "F", "F", "F", "F", "C", "C", "C", "C", "C", "C", "C", "C", "C", "C", "C", "C", "C", "C", "C", "C", "C", "C", "C", "C", "C", "C", "C", "C", "C", "C", "C", "C", "C", "C", "C", "C", "C", "C", "C", "C", "C", "C", "C", "C", "C", "C", "C", "C", "C", "C", "C", "C", "C", "C", "C", "C", "C", "C", "C", "C", "C", "C", "C", "C", "C", "C", "C", "C", "C", "C", "C", "C", "C", "C", "C", "C", "C", "C", "C", "C", "C", "C", "C", "C", "C", "C", "C", "C", "C", "C", "C", "C", "C", "C", "C", "C", "C", "C", "C", "C", "C", "C", "C", "C", "C", "C", "C", "C", "C", "C", "C", "C", "C", "C", "C", "C", "C", "C", "C", "C", "C", "C", "C", "C", "C", "C", "C", "C", "C", "C", "C", "C", "C", "C", "C", "C", "C", "C", "C", "C", "C", "C", "C", "C", "C", "C", "C", "C", "C", "C", "C", "C", "C", "C", "C", "C", "C", "C", "C", "C", "C", "C", "C", "C", "C", "C", "C", "C", "C", "C", "C", "C", "C", "C", "C", "C", "C", "C", "C", "C", "F", "F", "F", "F", "F", "F", "F", "F", "In", "In", "In", "In", "In", "Rh", "Rh", "Rh", "Rh", "Rh", "In", "In", "In", "In", "In", "Rh", "Rh", "Rh", "Rh", "Rh", "In", "In", "In", "In", "In", "Rh", "Rh", "Rh", "Rh", "Rh"], "cartesian_positions_angstrom": [[1.973, 7.495, -15.949], [-2.052, 5.483, -15.946], [-1.051, 8.5, -15.945], [0.97, 4.472, -15.944], [-0.038, 1.452, -15.944], [-4.069, 4.478, -14.275], [-1.04, 3.458, -14.27], [-0.039, 6.488, -14.256], [2.981, 5.485, -14.261], [1.968, 2.457, -14.234], [1.975, 7.502, -12.726], [-2.048, 5.471, -12.725], [-1.04, 8.508, -12.724], [0.965, 4.474, -12.71], [-0.042, 1.443, -12.691], [-3.768, 3.782, -10.105], [3.765, 6.296, -10.108], [-1.262, 3.774, -10.097], [-3.76, 6.303, -10.103], [-1.268, 6.299, -10.101], [1.261, 6.293, -10.103], [1.262, 3.766, -10.105], [3.749, 3.79, -10.092], [0.81, 1.26, -8.809], [0.807, 8.81, -8.81], [0.806, 6.293, -8.808], [-0.802, 1.258, -8.811], [-0.807, 6.292, -8.804], [-0.803, 3.776, -8.803], [0.807, 3.777, -8.802], [-0.804, 8.811, -8.8], [1.18, 2.518, -8.018], [-1.18, 5.036, -8.015], [-1.178, 2.515, -8.02], [1.179, 7.552, -8.021], [-3.855, 5.035, -8.024], [1.179, 5.037, -8.019], [-1.179, 7.553, -8.019], [3.856, 5.038, -8.024], [-2.516, 7.552, -7.204], [-2.521, 5.034, -7.203], [2.518, 7.55, -7.208], [2.521, 5.035, -7.209], [0.002, 5.035, -7.03], [0.001, 2.516, -7.032], [0.0, 7.555, -7.032], [-0.001, 0.002, -7.037], [-2.519, 3.772, -6.275], [-2.519, 6.296, -6.274], [2.518, 3.778, -6.277], [2.52, 6.291, -6.278], [-0.002, 3.775, -6.177], [0.0, 1.257, -6.175], [0.0, 8.815, -6.178], [0.002, 6.296, -6.176], [3.765, 6.293, -5.337], [-1.272, 3.773, -5.338], [1.274, 6.296, -5.337], [1.271, 3.779, -5.339], [-3.764, 6.296, -5.335], [-1.271, 6.292, -5.339], [3.764, 3.775, -5.336], [-3.766, 3.776, -5.334], [-1.272, 2.516, -4.448], [1.273, 7.552, -4.448], [1.273, 5.036, -4.449], [-3.764, 5.036, -4.448], [1.273, 2.521, -4.45], [-1.273, 5.032, -4.45], [-1.271, 7.55, -4.45], [3.764, 5.034, -4.45], [0.0, 0.0, -3.561], [0.0, 2.518, -3.561], [-2.518, 2.518, -3.561], [-2.518, 5.036, -3.561], [2.518, 2.518, -3.561], [2.518, 5.036, -3.561], [0.0, 5.036, -3.561], [0.0, 7.553, -3.561], [0.0, 1.259, -2.67], [0.0, 3.777, -2.67], [-2.518, 3.777, -2.67], [-2.518, 6.294, -2.67], [2.518, 3.777, -2.67], [2.518, 6.294, -2.67], [0.0, 6.294, -2.67], [0.0, 8.812, -2.67], [-3.777, 3.777, -1.78], [1.259, 1.259, -1.78], [-1.259, 1.259, -1.78], [-1.259, 3.777, -1.78], [-1.259, 6.294, -1.78], [3.777, 3.777, -1.78], [1.259, 3.777, -1.78], [1.259, 6.294, -1.78], [-3.777, 5.036, -0.89], [1.259, 2.518, -0.89], [-1.259, 2.518, -0.89], [-1.259, 5.036, -0.89], [-1.259, 7.553, -0.89], [3.777, 5.036, -0.89], [1.259, 5.036, -0.89], [1.259, 7.553, -0.89], [-2.518, 2.518, 0.0], [-2.518, 5.036, 0.0], [0.0, 0.0, 0.0], [0.0, 2.518, 0.0], [0.0, 5.036, 0.0], [0.0, 7.553, 0.0], [2.518, 2.518, 0.0], [2.518, 5.036, 0.0], [-2.518, 3.777, 0.89], [-2.518, 6.294, 0.89], [0.0, 1.259, 0.89], [0.0, 3.777, 0.89], [0.0, 6.294, 0.89], [0.0, 8.812, 0.89], [2.518, 3.777, 0.89], [2.518, 6.294, 0.89], [-1.259, 1.259, 1.78], [-1.259, 3.777, 1.78], [-3.777, 3.777, 1.78], [1.259, 1.259, 1.78], [1.259, 3.777, 1.78], [1.259, 6.294, 1.78], [-1.259, 6.294, 1.78], [3.777, 3.777, 1.78], [-1.259, 2.518, 2.67], [-1.259, 5.036, 2.67], [-3.777, 5.036, 2.67], [1.259, 2.518, 2.67], [1.259, 5.036, 2.67], [1.259, 7.553, 2.67], [-1.259, 7.553, 2.67], [3.777, 5.036, 2.67], [0.0, 0.0, 3.561], [0.0, 2.518, 3.561], [-2.518, 2.518, 3.561], [-2.518, 5.036, 3.561], [2.518, 2.518, 3.561], [2.518, 5.036, 3.561], [0.0, 5.036, 3.561], [0.0, 7.553, 3.561], [-0.0, 6.295, 4.447], [-0.003, 1.259, 4.445], [0.001, 3.777, 4.444], [-0.001, 8.812, 4.444], [2.517, 6.294, 4.454], [-2.519, 6.294, 4.454], [-2.519, 3.777, 4.453], [2.516, 3.776, 4.452], [1.245, 8.814, 5.336], [-1.246, 3.778, 5.335], [1.246, 6.296, 5.338], [-1.248, 6.297, 5.337], [-1.247, 1.258, 5.337], [1.244, 1.257, 5.334], [-1.247, 8.813, 5.336], [1.246, 3.777, 5.338], [-1.248, 5.037, 6.224], [1.243, 5.037, 6.226], [3.789, 5.035, 6.224], [-3.794, 5.035, 6.224], [-1.246, 2.518, 6.221], [1.242, 7.554, 6.223], [1.242, 2.516, 6.223], [-1.248, 7.555, 6.226], [-2.521, 5.038, 7.065], [2.516, 7.556, 7.063], [2.516, 5.037, 7.065], [-2.522, 7.553, 7.064], [-0.004, 5.038, 7.166], [-0.003, 2.517, 7.165], [-0.002, -0.003, 7.165], [-0.001, 7.555, 7.165], [-2.521, 3.78, 7.923], [-2.518, 6.297, 7.924], [2.515, 3.777, 7.919], [2.513, 6.297, 7.922], [-0.002, 8.811, 8.095], [-0.001, 6.297, 8.094], [-0.002, 3.777, 8.092], [-0.004, 1.258, 8.091], [3.694, 3.778, 8.907], [-1.339, 3.777, 8.908], [3.695, 6.296, 8.906], [-3.702, 6.294, 8.908], [-3.702, 3.774, 8.911], [1.335, 3.774, 8.908], [-1.337, 6.297, 8.91], [1.334, 6.295, 8.912], [3.316, 5.036, 9.687], [-3.324, 5.035, 9.693], [1.708, 5.033, 9.697], [-1.717, 2.519, 9.693], [-1.716, 7.555, 9.695], [-1.712, 5.036, 9.698], [1.708, 7.552, 9.699], [1.711, 2.516, 9.696], [3.807, 5.033, 10.981], [-1.255, 2.514, 10.99], [-1.255, 5.045, 10.992], [-3.797, 5.045, 10.992], [-1.253, 7.562, 10.993], [1.254, 5.018, 10.996], [1.25, 7.563, 10.998], [1.25, 2.512, 10.996], [-2.42, 7.385, 13.56], [-3.428, 4.36, 13.581], [0.602, 6.366, 13.593], [-0.413, 3.357, 13.593], [3.615, 5.36, 13.593], [0.604, 1.337, 15.111], [-0.409, 8.381, 15.128], [2.611, 7.379, 15.126], [-1.421, 5.37, 15.134], [1.606, 4.351, 15.139], [-2.426, 7.376, 16.812], [-3.434, 4.357, 16.812], [3.621, 5.364, 16.813], [-0.413, 3.347, 16.814], [0.597, 6.369, 16.816], [-0.411, 8.384, 18.434], [-1.419, 5.364, 18.435], [2.611, 7.378, 18.434], [1.604, 4.355, 18.434], [0.597, 1.335, 18.434], [-3.433, 4.356, 20.062], [0.596, 6.37, 20.062], [-0.411, 3.35, 20.062], [3.617, 5.363, 20.062], [-2.425, 7.378, 20.063], [-0.411, 8.386, 21.689], [-1.418, 5.364, 21.69], [2.612, 7.378, 21.689], [1.603, 4.357, 21.69], [0.596, 1.336, 21.689]]}, "structure_relaxed_in_r2scan": {"lattice_angstrom": [[5.035, 5.035, 0.0], [-5.035, 5.035, 0.0], [-1.383, -1.132, 41.243]], "species": ["In", "In", "In", "In", "In", "Rh", "Rh", "Rh", "Rh", "Rh", "In", "In", "In", "In", "In", "F", "F", "F", "F", "F", "F", "F", "F", "C", "C", "C", "C", "C", "C", "C", "C", "C", "C", "C", "C", "C", "C", "C", "C", "C", "C", "C", "C", "C", "C", "C", "C", "C", "C", "C", "C", "C", "C", "C", "C", "C", "C", "C", "C", "C", "C", "C", "C", "C", "C", "C", "C", "C", "C", "C", "C", "C", "C", "C", "C", "C", "C", "C", "C", "C", "C", "C", "C", "C", "C", "C", "C", "C", "C", "C", "C", "C", "C", "C", "C", "C", "C", "C", "C", "C", "C", "C", "C", "C", "C", "C", "C", "C", "C", "C", "C", "C", "C", "C", "C", "C", "C", "C", "C", "C", "C", "C", "C", "C", "C", "C", "C", "C", "C", "C", "C", "C", "C", "C", "C", "C", "C", "C", "C", "C", "C", "C", "C", "C", "C", "C", "C", "C", "C", "C", "C", "C", "C", "C", "C", "C", "C", "C", "C", "C", "C", "C", "C", "C", "C", "C", "C", "C", "C", "C", "C", "C", "C", "C", "C", "C", "C", "C", "C", "C", "C", "C", "C", "C", "C", "C", "C", "C", "C", "C", "C", "C", "C", "C", "C", "C", "C", "C", "C", "F", "F", "F", "F", "F", "F", "F", "F", "In", "In", "In", "In", "In", "Rh", "Rh", "Rh", "Rh", "Rh", "In", "In", "In", "In", "In", "Rh", "Rh", "Rh", "Rh", "Rh", "In", "In", "In", "In", "In", "Rh", "Rh", "Rh", "Rh", "Rh"], "cartesian_positions_angstrom": [[1.975, 7.506, -16.997], [-2.055, 5.495, -16.995], [-1.048, 8.514, -16.995], [0.973, 4.482, -16.997], [-0.036, 1.462, -16.997], [-4.066, 4.482, -15.34], [-1.046, 3.48, -15.362], [-0.036, 6.498, -15.35], [2.982, 5.496, -15.34], [1.974, 2.468, -15.319], [1.98, 7.511, -13.666], [-2.047, 5.477, -13.674], [-1.039, 8.508, -13.694], [0.96, 4.494, -13.686], [-0.047, 1.468, -13.689], [-3.771, 3.779, -10.099], [3.784, 6.296, -10.095], [-1.267, 3.786, -10.101], [-3.773, 6.293, -10.102], [-1.265, 6.295, -10.106], [1.245, 6.296, -10.092], [1.261, 3.773, -10.093], [3.775, 3.769, -10.093], [0.813, 1.258, -8.83], [0.808, 8.812, -8.83], [0.804, 6.296, -8.818], [-0.808, 1.258, -8.822], [-0.816, 6.294, -8.834], [-0.813, 3.777, -8.832], [0.809, 3.775, -8.823], [-0.811, 8.81, -8.823], [1.182, 2.516, -8.021], [-1.183, 5.036, -8.025], [-1.18, 2.52, -8.021], [1.18, 7.557, -8.019], [-3.856, 5.034, -8.024], [1.178, 5.035, -8.018], [-1.181, 7.55, -8.021], [3.854, 5.034, -8.018], [-2.517, 7.55, -7.209], [-2.519, 5.037, -7.213], [2.518, 7.556, -7.208], [2.516, 5.034, -7.207], [-0.005, 5.036, -7.036], [0.001, 2.517, -7.037], [-0.001, 7.552, -7.035], [0.001, -0.0, -7.036], [-2.517, 3.78, -6.284], [-2.517, 6.292, -6.282], [2.517, 3.774, -6.283], [2.517, 6.295, -6.284], [-0.0, 3.776, -6.183], [0.0, 1.259, -6.181], [-0.0, 8.812, -6.182], [-0.0, 6.294, -6.181], [3.763, 6.295, -5.34], [-1.271, 3.779, -5.341], [1.272, 6.295, -5.341], [1.27, 3.776, -5.339], [-3.764, 6.294, -5.34], [-1.271, 6.293, -5.34], [3.763, 3.775, -5.34], [-3.764, 3.776, -5.341], [-1.272, 2.52, -4.452], [1.272, 7.552, -4.451], [1.272, 5.036, -4.451], [-3.763, 5.034, -4.451], [1.272, 2.517, -4.451], [-1.272, 5.036, -4.45], [-1.272, 7.552, -4.451], [3.764, 5.035, -4.452], [0.0, 0.0, -3.561], [0.0, 2.518, -3.561], [-2.518, 2.518, -3.561], [-2.518, 5.036, -3.561], [2.518, 2.518, -3.561], [2.518, 5.036, -3.561], [0.0, 5.036, -3.561], [0.0, 7.553, -3.561], [0.0, 1.259, -2.67], [0.0, 3.777, -2.67], [-2.518, 3.777, -2.67], [-2.518, 6.294, -2.67], [2.518, 3.777, -2.67], [2.518, 6.294, -2.67], [0.0, 6.294, -2.67], [0.0, 8.812, -2.67], [-3.777, 3.777, -1.78], [1.259, 1.259, -1.78], [-1.259, 1.259, -1.78], [-1.259, 3.777, -1.78], [-1.259, 6.294, -1.78], [3.777, 3.777, -1.78], [1.259, 3.777, -1.78], [1.259, 6.294, -1.78], [-3.777, 5.036, -0.89], [1.259, 2.518, -0.89], [-1.259, 2.518, -0.89], [-1.259, 5.036, -0.89], [-1.259, 7.553, -0.89], [3.777, 5.036, -0.89], [1.259, 5.036, -0.89], [1.259, 7.553, -0.89], [-2.518, 2.518, 0.0], [-2.518, 5.036, 0.0], [0.0, 0.0, 0.0], [0.0, 2.518, 0.0], [0.0, 5.036, 0.0], [0.0, 7.553, 0.0], [2.518, 2.518, 0.0], [2.518, 5.036, 0.0], [-2.518, 3.777, 0.89], [-2.518, 6.294, 0.89], [0.0, 1.259, 0.89], [0.0, 3.777, 0.89], [0.0, 6.294, 0.89], [0.0, 8.812, 0.89], [2.518, 3.777, 0.89], [2.518, 6.294, 0.89], [-1.259, 1.259, 1.78], [-1.259, 3.777, 1.78], [-3.777, 3.777, 1.78], [1.259, 1.259, 1.78], [1.259, 3.777, 1.78], [1.259, 6.294, 1.78], [-1.259, 6.294, 1.78], [3.777, 3.777, 1.78], [-1.259, 2.518, 2.67], [-1.259, 5.036, 2.67], [-3.777, 5.036, 2.67], [1.259, 2.518, 2.67], [1.259, 5.036, 2.67], [1.259, 7.553, 2.67], [-1.259, 7.553, 2.67], [3.777, 5.036, 2.67], [0.0, 0.0, 3.561], [0.0, 2.518, 3.561], [-2.518, 2.518, 3.561], [-2.518, 5.036, 3.561], [2.518, 2.518, 3.561], [2.518, 5.036, 3.561], [0.0, 5.036, 3.561], [0.0, 7.553, 3.561], [0.001, 6.295, 4.443], [-0.0, 1.259, 4.442], [-0.0, 3.776, 4.442], [-0.0, 8.812, 4.443], [2.518, 6.294, 4.453], [-2.518, 6.294, 4.454], [-2.518, 3.777, 4.452], [2.518, 3.777, 4.454], [1.245, 8.814, 5.338], [-1.245, 3.776, 5.338], [1.246, 6.295, 5.338], [-1.244, 6.295, 5.337], [-1.244, 1.257, 5.338], [1.244, 1.259, 5.338], [-1.244, 8.811, 5.339], [1.244, 3.776, 5.337], [-1.246, 5.036, 6.225], [1.246, 5.035, 6.224], [3.79, 5.034, 6.228], [-3.79, 5.036, 6.228], [-1.244, 2.516, 6.226], [1.243, 7.554, 6.225], [1.242, 2.518, 6.228], [-1.243, 7.553, 6.227], [-2.516, 5.035, 7.066], [2.517, 7.554, 7.063], [2.517, 5.036, 7.066], [-2.518, 7.553, 7.063], [0.0, 5.036, 7.165], [-0.001, 2.518, 7.171], [0.0, 0.0, 7.17], [0.0, 7.552, 7.169], [-2.517, 3.776, 7.918], [-2.517, 6.295, 7.918], [2.516, 3.775, 7.917], [2.517, 6.295, 7.917], [-0.001, 8.811, 8.092], [-0.0, 6.293, 8.092], [0.0, 3.779, 8.093], [-0.002, 1.259, 8.094], [3.697, 3.776, 8.903], [-1.337, 3.776, 8.904], [3.696, 6.294, 8.904], [-3.698, 6.295, 8.903], [-3.698, 3.777, 8.903], [1.337, 3.776, 8.905], [-1.337, 6.296, 8.904], [1.338, 6.293, 8.903], [3.326, 5.035, 9.706], [-3.328, 5.036, 9.708], [1.707, 5.034, 9.708], [-1.708, 2.518, 9.71], [-1.709, 7.554, 9.707], [-1.706, 5.036, 9.709], [1.707, 7.553, 9.708], [1.71, 2.517, 9.706], [3.782, 5.031, 10.974], [-1.252, 2.517, 10.98], [-1.251, 5.036, 10.979], [-3.784, 5.038, 10.976], [-1.258, 7.551, 10.976], [1.254, 5.034, 10.976], [1.257, 7.554, 10.979], [1.255, 2.52, 10.973], [-2.42, 7.378, 14.395], [-3.423, 4.349, 14.392], [0.585, 6.365, 14.366], [-0.418, 3.374, 14.368], [3.606, 5.374, 14.4], [0.596, 1.344, 16.001], [-0.414, 8.383, 16.022], [2.606, 7.382, 16.036], [-1.422, 5.365, 16.056], [1.6, 4.365, 16.034], [-2.431, 7.383, 17.684], [-3.44, 4.363, 17.684], [3.619, 5.368, 17.682], [-0.412, 3.349, 17.681], [0.594, 6.376, 17.683], [-0.415, 8.388, 19.341], [-1.421, 5.366, 19.347], [2.608, 7.382, 19.344], [1.6, 4.361, 19.343], [0.593, 1.339, 19.339], [-3.437, 4.361, 20.963], [0.593, 6.375, 20.962], [-0.412, 3.352, 20.962], [3.616, 5.367, 20.962], [-2.429, 7.382, 20.963], [-0.414, 8.388, 22.583], [-1.422, 5.367, 22.582], [2.607, 7.382, 22.579], [1.601, 4.361, 22.583], [0.594, 1.339, 22.586]]}}], "notes_on_the_results": {"notes": ["the search could add or remove atoms at the chemical potentials given, as if from a reservoir, and the interface energy includes what that gained; had the two crystals been their only source, with pure elements left over, the same cells would give −2.53 J/m², or less if those elements reacted in turn"]}, "run_times": ["structure search with the learned potential PET-MAD (237 atoms): 2,176 s on 16 vCPUs (AMD EPYC).", "r²SCAN relaxation in our DFT code (237 atoms): 732 s on 16 vCPUs (AMD EPYC).", "r²SCAN single point in our DFT code (237 atoms): 668 s on 16 vCPUs (AMD EPYC)."]}